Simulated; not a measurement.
{"material": "amorphous As₄₉Se₅₁", "family": "infrared chalcogenide glasses", "design": {"base": "Se", "second": "As", "second_percent": 49, "third": null, "third_percent": 0, "fourth": null, "fourth_percent": 0}, "nominal_atomic_percent": {"As": 49.0, "Se": 51.0}, "method": "One cell of this glass, which learned potentials quenched from the melt and DFT then relaxed. One cell's values scatter about the glass's. The melts were cooled under a load, which was chosen to bring six trial glasses near their measured densities. So fast a quench leaves more disorder than a real glass has, and the composition may really crystallise or unmix. VASP then calculated the cells in r²SCAN+rVV10 at one k-point, without spin. A cell counts as relaxed if no force is over 0.15 eV/Å. A learned potential proposes how the ions follow a strain or a field, and directions in which it slides are pinned. That can leave one cell's modulus a fifth too high. The moduli are Voigt's averages, an upper bound. Neighbours are counted within 0.4 Å of the sum of their covalent radii but not across four-membered rings, and their means are over the atoms. The mean bond length averages each kind of bond's median. The formation energy is from the elements' crystals and molecules, whose runs had their own cutoff and k-meshes, with no correction. The electrons' responses are plain r²SCAN's. The spectrum is of independent electrons on a finer mesh, with the empty bands raised by HSE06's shift. Tauc's line is fitted where α is 100,000 to 400,000 per cm. The index is at 1550 nm, from that spectrum alone. The index leaves out the defects' absorption, below the Tauc gap or under 0.25 eV in r²SCAN. A nearly gapless cell's index can be a fifth from the others'.", "check_against_measurements": {"summary": "Against measurements on chalcogenide films and glasses, this method's mean error, and its root-mean-square error in a change, were: density 3% low and 4% (32 cases, and 1 with no value); Young's modulus 14% low and 20% (32 cases); index 7% high and 11% (18 cases); dielectric constant κ 4% high and 24% (8 cases, and 2 with no value); Tauc gap 22% low and 29% (27 cases). Over amorphous materials of all sorts, they were 1% high and 2% for 50 bond lengths, and 1% high and 13% for 53 coordination numbers. Between like materials the Tauc gap did no better than predicting no change. There were too few cases to judge dielectric constant κ. No formation energy or thermal conductivity was compared.", "properties": {"density": {"bar": "met", "least_change_taken_as_resolved": "10%"}, "Young's modulus": {"bar": "missed, with an error in a change of 20%, against a bar of 13% and 44% for predicting no change", "least_change_taken_as_resolved": "22%"}, "refractive index": {"bar": "missed, with an error in a change of 11%, against a bar of 3.5% and 22% for predicting no change", "least_change_taken_as_resolved": "13%"}, "mean bond length": {"bar": "missed, with an error in a change of 2.7% among films, against a bar of 2% and 22% for predicting no change", "least_change_taken_as_resolved": "4%"}, "mean coordination number": {"bar": "missed, with an error in a change of 13% (15% among films), against a bar of 10% and 69% for predicting no change", "least_change_taken_as_resolved": "17%"}}, "failed": {"Tauc gap, between like materials": "an error in a change of 29%, against a bar of 9% and 24% for predicting no change"}}, "atoms_in_the_cell": {"As": 50, "Se": 52}, "density_g_per_cm3": 4.502, "youngs_modulus_gpa": 18.504, "mean_coordination": 2.49, "mean_bond_length_angstrom": 2.44, "formation_energy_ev_per_atom": -0.021, "bulk_modulus_gpa": 15.11, "shear_modulus_gpa": 7.14, "failures": [], "structure_from_the_learned_potential": {"cubic_cell_side_angstrom": 14.139, "positions_angstrom": {"As": [[7.842, 2.932, 9.07], [1.442, 6.712, 7.817], [7.724, 12.596, 11.839], [11.136, 5.281, 4.883], [2.234, 8.734, 1.113], [3.25, 5.812, 5.254], [13.774, 10.688, 0.438], [12.739, 9.291, 8.584], [1.245, 7.308, 10.303], [2.965, 2.203, 2.74], [9.157, 0.537, 6.475], [3.295, 13.761, 10.627], [0.63, 1.65, 11.986], [12.593, 7.205, 5.405], [6.172, 2.903, 5.841], [13.476, 4.72, 10.557], [0.489, 12.105, 7.02], [9.401, 6.324, 3.458], [6.186, 13.161, 13.767], [6.5, 1.577, 13.688], [5.494, 6.688, 5.89], [12.475, 3.928, 3.286], [14.034, 3.329, 8.581], [2.763, 13.4, 5.325], [6.768, 9.503, 9.939], [10.642, 0.312, 9.723], [9.684, 2.784, 7.436], [10.894, 8.881, 10.286], [10.617, 7.96, 2.002], [0.911, 1.82, 4.098], [3.66, 13.345, 8.195], [3.986, 11.877, 13.546], [10.927, 13.24, 2.401], [8.012, 9.406, 4.519], [7.002, 10.083, 1.133], [2.687, 9.702, 5.107], [4.911, 4.558, 12.489], [6.966, 4.523, 1.512], [4.743, 6.598, 9.641], [9.795, 12.694, 13.22], [9.085, 7.438, 7.504], [1.519, 12.821, 3.176], [5.578, 11.738, 5.684], [1.298, 5.321, 1.935], [11.359, 0.759, 5.265], [12.328, 1.518, 12.07], [12.321, 7.957, 12.131], [1.975, 6.538, 14.015], [11.783, 1.81, 0.329], [4.188, 2.171, 13.069]], "Se": [[10.789, 8.625, 6.172], [11.121, 12.594, 11.219], [7.212, 4.53, 13.216], [6.889, 7.185, 10.578], [4.814, 1.492, 10.843], [14.056, 8.835, 1.905], [13.209, 6.272, 7.567], [10.571, 6.468, 13.057], [8.454, 9.662, 8.16], [6.943, 12.453, 1.75], [0.987, 3.997, 12.087], [9.693, 10.009, 2.9], [4.72, 8.103, 7.688], [5.523, 4.712, 7.271], [10.297, 6.721, 9.443], [5.031, 13.879, 4.702], [11.859, 10.013, 13.279], [3.435, 8.162, 10.879], [0.232, 4.022, 4.772], [1.521, 3.101, 1.04], [6.327, 1.52, 7.788], [5.811, 12.27, 8.065], [11.767, 12.623, 4.606], [12.939, 14.084, 1.286], [2.523, 14.096, 1.465], [2.055, 4.434, 8.388], [1.562, 10.056, 13.267], [3.152, 11.045, 3.106], [2.04, 1.391, 6.163], [8.756, 1.482, 10.757], [4.443, 11.716, 11.206], [13.066, 5.482, 1.523], [9.456, 13.06, 8.186], [4.161, 4.566, 3.511], [7.886, 11.796, 5.013], [8.5, 3.595, 5.526], [11.526, 3.662, 11.366], [0.348, 9.523, 10.242], [0.675, 1.303, 9.594], [2.27, 11.413, 8.504], [8.003, 10.204, 11.932], [4.295, 5.975, 0.182], [9.355, 4.495, 1.877], [12.608, 11.687, 8.276], [2.151, 7.635, 3.964], [0.366, 10.153, 5.591], [9.591, 0.835, 14.05], [6.096, 9.023, 3.084], [10.02, 1.129, 3.282], [4.942, 9.707, 13.982], [9.116, 7.828, 0.135], [6.414, 2.17, 1.876]]}}, "structure_relaxed_by_dft": {"cubic_cell_side_angstrom": 14.254, "positions_angstrom": {"As": [[7.967, 2.846, 9.037], [1.332, 6.957, 7.782], [7.645, 12.71, 11.832], [11.15, 5.387, 4.969], [2.256, 8.763, 1.148], [3.215, 5.844, 5.31], [13.903, 10.751, 0.529], [12.868, 9.476, 8.645], [1.119, 7.508, 10.294], [3.301, 2.438, 2.892], [9.23, 0.411, 6.325], [3.341, 13.933, 10.697], [0.688, 1.747, 12.067], [12.506, 7.405, 5.461], [6.073, 2.884, 5.972], [13.498, 4.882, 10.878], [0.532, 12.221, 6.999], [9.479, 6.298, 3.353], [6.215, 13.243, 13.857], [6.63, 1.517, 13.771], [5.4, 6.665, 6.125], [12.618, 3.969, 3.498], [14.075, 3.611, 8.819], [2.89, 13.562, 5.432], [6.645, 9.508, 10.099], [10.672, 0.248, 9.661], [9.722, 2.666, 7.28], [10.948, 9.181, 10.314], [10.685, 8.004, 1.939], [1.176, 2.017, 4.141], [3.715, 13.472, 8.244], [3.921, 12.018, 13.715], [11.165, 13.341, 2.274], [8.031, 9.353, 4.515], [6.989, 10.091, 1.135], [2.717, 9.783, 5.115], [4.94, 4.5, 12.659], [7.214, 4.393, 1.502], [4.667, 6.571, 9.904], [9.768, 12.745, 13.169], [9.127, 7.528, 7.658], [1.623, 13.081, 3.247], [5.648, 11.776, 5.714], [1.344, 5.35, 1.969], [11.508, 0.616, 5.255], [12.524, 1.437, 12.059], [12.416, 8.259, 12.148], [2.018, 6.585, 14.141], [11.964, 1.745, 0.204], [4.283, 2.092, 13.225]], "Se": [[10.765, 8.857, 6.367], [11.118, 12.653, 11.187], [7.273, 4.484, 13.306], [6.837, 7.215, 10.79], [4.945, 1.483, 10.969], [14.119, 8.71, 1.75], [13.204, 6.36, 7.531], [10.84, 6.608, 13.124], [8.183, 9.697, 8.204], [7.204, 12.493, 1.619], [0.927, 4.089, 12.365], [9.692, 10.003, 2.876], [4.46, 8.012, 7.945], [5.449, 4.666, 7.484], [10.288, 6.955, 9.65], [5.181, 13.939, 4.759], [11.965, 10.253, 13.417], [3.326, 8.166, 11.088], [0.302, 4.125, 4.925], [1.793, 3.135, 1.123], [6.414, 1.404, 7.831], [5.779, 12.234, 8.135], [11.922, 12.627, 4.491], [13.221, 14.201, 1.152], [2.909, 14.202, 1.664], [1.968, 4.708, 8.49], [1.592, 10.173, 13.448], [3.06, 11.128, 3.082], [2.209, 1.46, 6.248], [8.854, 1.44, 10.768], [4.373, 11.857, 11.338], [13.218, 5.388, 1.607], [9.429, 13.14, 8.153], [4.399, 4.674, 3.635], [7.979, 11.741, 5.08], [8.394, 3.618, 5.527], [11.601, 3.573, 11.464], [0.308, 9.775, 10.366], [0.796, 1.58, 9.667], [2.185, 11.643, 8.671], [7.97, 10.315, 12.01], [4.327, 5.966, 0.225], [9.622, 4.469, 1.792], [12.692, 11.846, 8.162], [2.162, 7.682, 4.014], [0.415, 10.191, 5.669], [9.758, 0.757, 14.137], [6.039, 9.124, 3.132], [10.253, 1.089, 3.208], [4.918, 9.837, 14.093], [9.229, 7.819, 0.042], [6.691, 2.034, 1.864]]}}, "run_times": ["melt and quench on a learned NEP in LAMMPS, and an anneal on PET-MAD-S 1.6, 6 runs (98 to 102 atoms): 690 to 1,155 s each on 4 vCPUs (AMD EPYC).", "r²SCAN+rVV10 relaxation in VASP, 6 runs (98 to 102 atoms): 439 to 1,670 s each on 16 vCPUs (AMD EPYC, Intel Xeon).", "r²SCAN response to a field in VASP, 4 runs (98 to 102 atoms): 1,328 to 3,467 s each on 16 vCPUs (AMD EPYC).", "r²SCAN+rVV10 force constants in VASP, 4 runs (98 to 102 atoms): 417 to 703 s each on 16 vCPUs (AMD EPYC, Intel Xeon).", "r²SCAN+rVV10 elastic constants in VASP, 6 runs (98 to 102 atoms): 652 to 1,310 s each on 16 vCPUs (AMD EPYC, Intel Xeon).", "HSE06 levels in VASP, 4 runs (98 to 102 atoms): 167 to 212 s each on 16 vCPUs (AMD EPYC, Intel Xeon).", "r²SCAN optical spectrum in VASP, 4 runs (98 to 102 atoms): 366 to 846 s each on 16 vCPUs (AMD EPYC, Intel Xeon)."]}